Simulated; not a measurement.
{"formula": "CsHf2(AsO4)3", "space_group": "R-3c", "property": "band gap", "method": {"name": "HSE06, without phonons or spin–orbit coupling, but for the values that name the coupling", "program": "dft"}, "notes": ["The change that spin–orbit coupling makes to the gap is from HSE06 made self-consistent with it."], "values": {"band_gap_eV": 6.48, "gap_type": "direct", "valence_top_at": "Γ", "conduction_bottom_at": "Γ", "least_direct_gap_eV": 6.48, "band_gap_with_spin_orbit_eV": 6.49, "least_direct_gap_with_spin_orbit_eV": 6.49}, "structure": {"cell": {"a": 8.869, "c": 25.742}, "sites": [["Cs", "6b", 0, 0, 0], ["Hf", "12c", 0, 0, 0.1514], ["As", "18e", 0.2763, 0, 0.25], ["O", "36f", 0.0317, 0.1993, 0.8964], ["O", "36f", 0.0751, 0.2136, 0.1995]], "relaxed_in": "r²SCAN", "starting_structure": "a calculated one from the Materials Cloud three-dimensional crystals database, as copied in the data set Massive Atomic Diversity"}, "ground_state": {"method": "r²SCAN", "program": "dft", "energy_above_hull_meV_per_atom": 0, "band_gap_eV": 5.27, "band_gap_with_spin_orbit_eV": 5.27, "magnetic_order": "none"}, "notes_on_the_results": {"on_the_method": {"known_error": "In our tests on 19 crystals other than halides to which it gave over 6 eV, HSE06 missed the measured gap, mostly an edge of absorption, by 0.65 eV on average, and was usually too narrow."}}, "run_times": {"this_property": ["HSE06 single point with band energies (36 atoms, 16 k-points, bands at 2 k-points): 63 s on 16 vCPUs (Intel Xeon Platinum 8488C).", "HSE06 single point (36 atoms, 2×2×2 k-mesh): 32 s on 16 vCPUs (AMD EPYC).", "HSE06+SOC single point (36 atoms, 2×2×2 k-mesh): 53 s on 32 vCPUs (AMD EPYC).", "Together these used 54 vCPU-minutes."]}}